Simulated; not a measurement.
{"formula": "C11H15Cl6NO3", "space_group": "P2_1", "property": "spin–orbit splittings at the band edges", "method": {"name": "r²SCAN with spin–orbit coupling", "program": "dft", "known_error": "In our tests on 11 semiconductors with no atom heavier than tellurium, r²SCAN's split-off energies were typically 5% under the measured ones (in Carrier and Wei, arXiv:cond-mat/0403409), while its gaps are usually too narrow, and its spin splittings have had only one test against measurement (Sakano et al., arXiv:1205.3005)."}, "notes": ["The bands, and so the gap, were made self-consistent with spin–orbit coupling, with no atom moved.", "Coordinates of k are in the reciprocal axes of the conventional cell.", "The remaining notes are on the crystal's structure and ground state.", "In a crystal of molecules, the gap in r²SCAN+rVV10 was typically 35 to 45% narrower than by G₀W₀ in our tests."], "values": {"r²SCAN_gap_without_the_coupling_eV": 4.05, "r²SCAN_gap_with_the_coupling_eV": 4.05, "valence_top_at": "near k = (0, 0, 0.33)", "conduction_bottom_at": "near k = (0.25, 0, 0.29)", "valence_spin_splitting_meV": 0, "valence_spin_splitting_coefficient_α_eV_Å": "under 0.05", "conduction_spin_splitting_meV": 2}, "structure": {"cell": {"a": 5.739, "b": 11.057, "c": 13.085, "beta": 98.55}, "sites": [["C", "2a", 0.0207, 0, 0.1849], ["C", "2a", 0.0328, 0.6712, 0.9472], ["C", "2a", 0.0409, 0.6339, 0.8341], ["C", "2a", 0.1167, 0.2158, 0.2406], ["C", "2a", 0.2633, 0.6528, 0.0168], ["C", "2a", 0.2949, 0.6064, 0.4464], ["C", "2a", 0.359, 0.6472, 0.342], ["C", "2a", 0.3914, 0.964, 0.8682], ["C", "2a", 0.4422, 0.5395, 0.283], ["C", "2a", 0.4552, 0.2466, 0.644], ["C", "2a", 0.4837, 0.5713, 0.1736], ["H", "2a", -0.002, 0.2689, 0.0534], ["H", "2a", 0.0556, 0.3085, 0.2271], ["H", "2a", 0.1139, 0.1287, 0.0222], ["H", "2a", 0.1091, 0.1922, 0.3207], ["H", "2a", 0.1125, 0.5543, 0.1206], ["H", "2a", 0.2229, 0.6421, 0.8188], ["H", "2a", 0.194, 0.6829, 0.2996], ["H", "2a", 0.2993, 0.2112, 0.2269], ["H", "2a", 0.3156, 0.4654, 0.2778], ["H", "2a", 0.285, 0.2102, 0.6093], ["H", "2a", 0.3921, 0.0059, 0.6744], ["H", "2a", 0.4001, 0.149, 0.8275], ["H", "2a", 0.4363, 0.2856, 0.7186], ["H", "2a", 0.4675, 0.8002, 0.924], ["H", "2a", 0.497, 0.8199, 0.4043], ["O", "2a", 0.1826, 0.964, 0.877], ["O", "2a", 0.4515, 0.6909, 0.992], ["O", "2a", 0.4649, 0.3722, 0.1112], ["N", "2a", 0.262, 0.5978, 0.1078], ["Cl", "2a", 0.0131, 0.4582, 0.6859], ["Cl", "2a", 0.0783, 0.4876, 0.4287], ["Cl", "2a", 0.1719, 0.4053, 0.9005], ["Cl", "2a", 0.1692, 0.7291, 0.5092], ["Cl", "2a", 0.3154, 0.968, 0.1647], ["Cl", "2a", 0.4554, 0.0528, 0.469]], "relaxed_in": "r²SCAN+rVV10", "starting_structure": "a measured one from the Crystallography Open Database"}, "ground_state": {"method": "r²SCAN+rVV10", "program": "dft", "energy_above_hull_meV_per_atom": 224, "magnetic_order": "none"}, "notes_on_the_results": {"notes": ["Without the coupling, neither edge is a threefold level that lies clear of the other bands, so no split-off energy is given.", "Spins at the valence edge: the band's two branches lie within 1 meV of each other. Near the zone-boundary point k = (0, 0, 0.5) they have no splitting that is linear in k, or one with a coefficient under 0.05 eV Å.", "Spins at the conduction edge: the band's two branches lie 1.9 meV apart. The edge is a valley away from the k-points at which time reversal makes them meet, so it has no linear coefficient.", "The remaining notes are on the crystal's structure and ground state.", "Its volume ends 6% smaller than in the measured structure from which it began. The calculation leaves out thermal and zero-point expansion."]}, "run_times": {"this_property": ["r²SCAN single point, 2 runs (72 atoms): 22 s (12 k-points) and 43 s (48 k-points) on 16 vCPUs (Intel Xeon).", "r²SCAN single point with band energies, 2 runs (72 atoms, 12 k-points): 39 s (bands at 34 k-points) and 62 s (bands at 63 k-points) on 16 vCPUs (AMD EPYC).", "r²SCAN+SOC single point with band energies (72 atoms, 12 k-points, with a search for the band edges over many further k-points): 3.1 min on 16 vCPUs (AMD EPYC).", "Together these used 95 vCPU-minutes."]}}